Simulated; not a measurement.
{"material": "amorphous SiO₂/largely crystalline HfO₂ with an oxide layer of 50% V and 50% Y, at 3.6×10¹⁴ cations/cm²", "family": "thinner and thicker dipole layers between amorphous silica and largely crystalline hafnia", "design": {"dopant": "V", "codopant": "Y", "share": 50, "cations": 4}, "added_cations_1e14_per_cm2": {"V": 1.81, "Y": 1.81}, "method": "Learned potentials made this structure. NEP89 quenched the two films, and PET-MAD relaxed them, and then, with every mass set to 25 u, melted the middle of the stack at 5000 K, held it at 3200 K for 4.5 ps, cooled it to 1400 K in 9 ps and then to 100 K, and relaxed it. r²SCAN at 500 eV (PAW, Γ point, dipole correction) then relaxed it for up to 12 steps, towards 0.12 eV/Å. Atoms tagged 0 stayed where the potentials put them, and those tagged 2 moved as one body. The undoped stacks' and crystalline oxides' values were calculated beforehand in the DFT code, with the same PAW files. A threshold shift is the vacuum step of a blank, which is the same stack with a layer of HfO₂, less this stack's. The blank's layer has as many cations as this one. What HSE06 adds to the blank is taken from a blank with eight. No cell was tested for whether bonds still join the silica to the hafnia.", "check_against_measurements": "At this dose the method failed its check. With La, Al and Y, mean shifts from the blank were 0.165 V off, where predicting no shift gives 0.166, though the three came out in the measured order. From the stack with no layer, which wasn't the check's zero, they were 0.05 V off. The measured values were interpolated or scaled from other doses, and the other elements and quantities are unchecked at this one. No measured shift was compared for V. Measured with Y alone, in other stacks: −0.14 V for 0.1 nm of its oxide, and −0.22 V for 0.7 nm (Zheng et al., IEEE Transactions on Electron Devices, 2022).", "limits": "There is no silicon channel, gate metal or fixed charge, and the layer was put at the interface by hand. The potentials have no explicit long-range electrostatics. PET-MAD's energies favour large dipoles more than r²SCAN's do, so it probably exaggerates differences between layers. The slab's free faces can set its gap. The melt's height is fixed by an assumed volume for each oxide, which the added thickness mostly repeats.", "note": "This is one small glass. Its step scatters from glass to glass by 0.6 to 1.2 V, depending on the layer, so only the mean of many is a prediction. A state's shares are as the DFT code divides it among the atoms, and another division would give other shares.", "zero_of_the_shifts": "The blank only adds HfO₂ to HfO₂, which should shift nothing, yet its vacuum step lies 0.21 ± 0.05 V from that of the stack with no layer, for an unknown cause. So the zero of these shifts is unsure by about that much, and those from the blank were mostly more negative than the measured ones. This layer's mean shift is negative from the blank and positive from the stack with no layer, so the calculation doesn't show which way it moves a threshold.", "threshold_shift_of_all_cells_V": {"mean": -0.202, "standard_error": 0.075, "cells": 128, "mean_from_the_stack_with_no_layer": 0.011}, "r2SCAN": {"vacuum_step_hafnia_less_silica_eV": -1.088, "slab_gap_eV": 2.645, "highest_filled_state_shares": {"Si": 0.0, "O": 0.95, "Hf": 0.05, "Y": 0.0, "V": 0.0}, "lowest_empty_state_shares": {"Si": 0.01, "O": 0.28, "Hf": 0.04, "Y": 0.0, "V": 0.67}, "threshold_shift_V": -0.233, "largest_force_left_eV_per_angstrom": 0.102, "dopants": {"V": {"effective_coordination_number": 4.16, "oxygen_bond_angstrom": 1.745, "share_of_its_oxygens_on_Si": 0.22, "share_of_its_oxygens_on_Hf": 0.56}, "Y": {"effective_coordination_number": 5.97, "oxygen_bond_angstrom": 2.325, "share_of_its_oxygens_on_Si": 0.45, "share_of_its_oxygens_on_Hf": 0.55}}, "Si_O_Si_bridges": 41, "oxygens_on_one_Si": 14, "O_O_bonds": 0}, "structure_from_the_learned_potentials": {"cell_angstrom": [10.5, 10.5, 28.0], "elements": "Si Si O O O O Si Si O Si Si Si O O Si O O O O O Si Si Si O Si Si O O Si Si O Si O O O O O Si Si O O O O O O O O O O O Si O Si O O O Si O O O Si O O O O O O O O Si Si O O O O O Hf Hf Hf O O O Hf O O O O O Hf O Hf O Hf O O O O Hf O O Hf O Hf Hf Hf O O Hf Hf O Hf O O O O O Hf O O O O O Hf Hf Hf O Hf O Hf O O O O O O Hf O O O O O Hf O Hf Y O O O Y V O O O O O V", "tags": "111011101000100000101010100111110001000011100110010010100101111001100101112111111212122221212121122212221112112222121112212121122211112222221121111111111111", "positions_angstrom": [[2.692, 1.272, 11.487], [8.189, 0.97, 9.298], [1.795, 5.858, 9.717], [2.651, 1.291, 7.246], [0.832, 4.64, 11.806], [9.454, 5.187, 13.334], [3.572, 7.76, 12.56], [8.625, 1.405, 6.136], [9.016, 0.112, 10.476], [2.862, 2.906, 7.176], [1.826, 6.92, 8.529], [10.411, 3.842, 6.087], [3.419, 4.466, 11.145], [6.499, 3.457, 7.41], [7.624, 4.631, 7.454], [4.256, 3.054, 6.255], [7.015, 5.874, 6.63], [8.949, 10.359, 5.714], [3.435, 0.813, 12.861], [7.37, 8.236, 5.588], [0.663, 3.288, 12.687], [3.783, 0.12, 7.283], [2.122, 5.412, 11.224], [3.461, 9.398, 6.252], [8.483, 9.25, 11.34], [7.291, 8.768, 8.794], [8.755, 1.414, 7.78], [6.017, 1.959, 13.456], [6.063, 4.881, 15.463], [7.192, 3.927, 10.157], [3.817, 2.364, 15.22], [4.035, 3.472, 10.028], [2.096, 7.242, 5.383], [6.136, 8.044, 7.904], [7.091, 1.838, 5.65], [5.091, 7.419, 12.845], [9.135, 4.276, 6.999], [0.604, 6.722, 5.87], [6.324, 7.329, 6.441], [3.176, 3.6, 8.635], [3.846, 1.971, 10.581], [9.139, 2.7, 18.703], [7.778, 2.389, 10.018], [7.843, 4.937, 9.017], [9.776, 2.42, 5.504], [7.658, 8.263, 10.287], [1.668, 8.385, 9.243], [1.421, 3.504, 6.67], [3.222, 7.095, 7.706], [7.496, 4.546, 11.626], [3.409, 7.758, 6.228], [8.639, 8.682, 7.835], [7.846, 5.195, 13.07], [4.869, 7.239, 5.719], [3.542, 8.653, 11.177], [10.0, 7.893, 5.605], [8.78, 8.806, 6.187], [2.026, 0.097, 10.619], [7.026, 10.352, 9.042], [5.591, 3.841, 9.927], [8.38, 6.262, 16.721], [6.879, 6.19, 16.028], [1.435, 2.206, 11.785], [5.224, 0.85, 7.059], [3.758, 9.966, 8.744], [7.68, 6.829, 13.308], [9.331, 6.898, 15.59], [0.204, 5.249, 5.25], [0.657, 6.54, 7.488], [2.778, 9.361, 9.918], [5.748, 2.313, 6.538], [9.771, 2.65, 13.225], [10.234, 0.473, 14.394], [6.272, 9.412, 19.071], [7.872, 2.532, 22.745], [8.694, 2.245, 15.743], [7.568, 9.422, 17.367], [4.826, 4.203, 18.564], [10.306, 9.58, 15.788], [3.257, 4.566, 17.53], [6.997, 4.387, 14.218], [2.622, 6.036, 22.738], [0.003, 7.963, 18.575], [10.313, 2.534, 22.688], [6.226, 2.654, 19.074], [7.874, 6.03, 22.74], [2.615, 9.535, 22.742], [10.267, 7.787, 20.731], [9.018, 7.783, 22.318], [5.938, 8.428, 16.715], [6.431, 9.531, 21.217], [3.735, 2.0, 18.307], [9.019, 0.78, 22.32], [1.044, 8.203, 16.854], [7.544, 4.278, 20.928], [3.134, 8.276, 14.112], [0.649, 6.036, 18.961], [3.765, 0.783, 22.318], [5.018, 0.782, 20.733], [7.547, 0.779, 20.932], [2.031, 0.767, 18.365], [5.018, 7.781, 20.731], [3.766, 7.784, 22.315], [3.768, 4.284, 22.319], [2.851, 4.147, 15.648], [3.758, 9.893, 18.352], [1.24, 2.488, 19.12], [1.182, 6.036, 21.212], [0.152, 2.236, 15.303], [1.194, 9.539, 19.153], [6.432, 6.03, 21.216], [7.546, 7.783, 20.93], [5.018, 4.282, 20.735], [10.269, 0.783, 20.732], [3.449, 7.514, 16.777], [10.314, 6.035, 22.685], [9.769, 7.121, 13.594], [1.471, 3.382, 14.134], [8.203, 9.526, 15.412], [2.296, 7.787, 20.923], [2.297, 0.786, 20.926], [9.515, 9.641, 17.733], [6.431, 2.529, 21.218], [7.738, 2.747, 17.438], [1.179, 9.536, 21.212], [6.841, 0.841, 17.346], [5.235, 0.782, 18.655], [10.31, 9.536, 22.687], [1.182, 2.535, 21.214], [2.62, 2.535, 22.743], [1.923, 5.997, 15.182], [2.436, 6.611, 12.26], [0.897, 3.605, 16.657], [8.458, 7.371, 17.943], [5.056, 9.531, 22.685], [9.019, 4.28, 22.315], [5.062, 2.531, 22.691], [5.064, 6.035, 22.691], [7.867, 9.532, 22.75], [2.296, 4.285, 20.928], [5.451, 6.088, 18.8], [0.074, 4.061, 18.473], [10.268, 4.281, 20.729], [4.783, 7.994, 18.255], [6.322, 8.397, 14.262], [1.044, 0.736, 16.596], [0.672, 8.32, 14.463], [6.07, 3.894, 16.807], [8.144, 1.124, 13.697], [2.261, 7.585, 15.517], [7.555, 9.799, 12.588], [4.545, 5.103, 15.058], [9.645, 8.351, 12.018], [5.228, 10.362, 14.768], [8.784, 4.795, 17.316], [4.635, 1.275, 14.099]]}, "structure_after_r2SCAN": {"cell_angstrom": [10.5, 10.5, 28.0], "elements": "Si Si O O O O Si Si O Si Si Si O O Si O O O O O Si Si Si O Si Si O O Si Si O Si O O O O O Si Si O O O O O O O O O O O Si O Si O O O Si O O O Si O O O O O O O O Si Si O O O O O Hf Hf Hf O O O Hf O O O O O Hf O Hf O Hf O O O O Hf O O Hf O Hf Hf Hf O O Hf Hf O Hf O O O O O Hf O O O O O Hf Hf Hf O Hf O Hf O O O O O O Hf O O O O O Hf O Hf Y O O O Y V O O O O O V", "tags": "111011101000100000101010100111110001000011100110010010100101111001100101112111111212122221212121122212221112112222121112212121122211112222221121111111111111", "positions_angstrom": [[2.541, 1.378, 11.302], [8.202, 0.954, 9.27], [1.841, 5.802, 9.643], [2.651, 1.291, 7.246], [0.717, 4.9, 11.773], [9.352, 5.112, 13.609], [3.6, 7.844, 12.456], [8.625, 1.405, 6.136], [9.099, 0.086, 10.365], [2.862, 2.906, 7.176], [1.826, 6.92, 8.529], [10.411, 3.842, 6.087], [3.364, 4.425, 11.163], [6.499, 3.457, 7.41], [7.624, 4.631, 7.454], [4.256, 3.054, 6.255], [7.015, 5.874, 6.63], [8.949, 10.359, 5.714], [3.11, 1.016, 12.774], [7.37, 8.236, 5.588], [0.556, 3.384, 12.378], [3.783, 0.12, 7.283], [2.132, 5.457, 11.17], [3.461, 9.398, 6.252], [8.59, 9.215, 11.218], [7.291, 8.768, 8.794], [8.755, 1.414, 7.78], [5.828, 2.057, 13.058], [5.811, 5.203, 15.099], [7.2, 3.904, 10.13], [3.797, 2.582, 14.995], [4.032, 3.473, 10.023], [2.096, 7.242, 5.383], [6.136, 8.044, 7.904], [7.091, 1.838, 5.65], [5.111, 7.462, 12.702], [9.135, 4.276, 6.999], [0.604, 6.722, 5.87], [6.324, 7.329, 6.441], [3.176, 3.6, 8.635], [3.836, 1.947, 10.496], [8.868, 3.058, 18.255], [7.747, 2.349, 10.006], [7.843, 4.937, 9.017], [9.776, 2.42, 5.504], [7.702, 8.22, 10.24], [1.653, 8.367, 9.257], [1.421, 3.504, 6.67], [3.222, 7.095, 7.706], [7.65, 4.482, 11.559], [3.409, 7.758, 6.228], [8.639, 8.682, 7.835], [7.852, 5.234, 12.975], [4.869, 7.239, 5.719], [3.55, 8.804, 11.14], [10.0, 7.893, 5.605], [8.78, 8.806, 6.187], [1.906, 0.149, 10.491], [7.026, 10.352, 9.042], [5.587, 3.867, 9.959], [8.194, 6.613, 16.3], [6.719, 6.526, 15.525], [1.345, 2.458, 11.325], [5.224, 0.85, 7.059], [3.758, 9.966, 8.744], [7.832, 6.872, 12.933], [9.119, 7.442, 15.216], [0.204, 5.249, 5.25], [0.657, 6.54, 7.488], [2.73, 9.41, 9.882], [5.748, 2.313, 6.538], [9.656, 2.735, 12.804], [10.069, 0.632, 14.029], [6.04, 9.775, 18.692], [7.591, 2.855, 22.338], [8.482, 2.466, 15.333], [7.341, 9.788, 17.012], [4.604, 4.53, 18.196], [10.08, 9.73, 15.396], [3.031, 4.843, 17.16], [6.728, 4.549, 13.944], [2.341, 6.36, 22.331], [-0.234, 8.243, 18.21], [10.033, 2.858, 22.28], [5.981, 2.97, 18.669], [7.593, 6.354, 22.333], [2.334, 9.859, 22.335], [9.986, 8.11, 20.324], [8.738, 8.107, 21.91], [5.784, 8.676, 16.39], [6.151, 9.855, 20.81], [3.461, 2.318, 17.945], [8.738, 1.104, 21.912], [0.856, 8.425, 16.524], [7.264, 4.602, 20.521], [3.106, 8.394, 13.944], [0.418, 6.32, 18.574], [3.485, 1.106, 21.91], [4.737, 1.105, 20.326], [7.266, 1.102, 20.524], [1.788, 1.054, 18.003], [4.737, 8.104, 20.324], [3.485, 8.108, 21.907], [3.487, 4.607, 21.912], [2.67, 4.313, 15.308], [3.524, 10.197, 17.952], [0.966, 2.791, 18.717], [0.901, 6.36, 20.804], [-0.045, 2.408, 14.963], [0.938, 9.844, 18.761], [6.151, 6.354, 20.809], [7.265, 8.106, 20.522], [4.737, 4.605, 20.327], [9.988, 1.106, 20.325], [3.223, 7.672, 16.546], [10.034, 6.359, 22.278], [9.947, 7.042, 13.356], [1.395, 3.383, 13.802], [7.972, 9.939, 15.086], [2.015, 8.11, 20.516], [2.016, 1.109, 20.519], [9.291, 9.891, 17.348], [6.15, 2.852, 20.81], [7.492, 3.061, 16.974], [0.898, 9.859, 20.805], [6.579, 1.182, 16.933], [4.972, 1.118, 18.245], [10.029, 9.859, 22.28], [0.902, 2.858, 20.807], [2.34, 2.859, 22.336], [1.621, 6.174, 14.832], [2.477, 6.697, 12.12], [0.714, 3.819, 16.258], [8.238, 7.636, 17.573], [4.776, 9.855, 22.278], [8.738, 4.603, 21.908], [4.782, 2.855, 22.284], [4.784, 6.359, 22.284], [7.586, 9.855, 22.343], [2.016, 4.608, 20.521], [5.275, 6.399, 18.466], [-0.15, 4.365, 18.037], [9.988, 4.604, 20.322], [4.588, 8.3, 17.907], [6.438, 8.499, 13.968], [0.804, 0.953, 16.244], [0.643, 8.515, 14.14], [5.861, 4.299, 16.482], [7.982, 1.264, 13.348], [2.082, 7.749, 15.244], [7.621, 9.793, 12.403], [4.287, 5.394, 14.706], [9.783, 8.324, 11.83], [5.101, 10.489, 14.425], [8.646, 5.13, 16.773], [4.491, 1.423, 13.84]]}, "run_times": ["melt and quench of 2 cells with the learned potential PET-MAD, 64 runs (156 atoms): 1,928 to 7,287 s each on 4 vCPUs (AMD EPYC, Intel Xeon).", "r²SCAN relaxation, 128 runs (156 atoms): 80 to 894 s each on 16 vCPUs (AMD EPYC, Intel Xeon).", "HSE06 single point, 4 runs (156 atoms): 507 to 569 s each on 16 vCPUs (AMD EPYC)."]}